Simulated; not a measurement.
{"material": "amorphous SiO₂/largely crystalline HfO₂ with an oxide layer of 50% Ho and 50% W", "family": "dipole layers between amorphous silica and largely crystalline hafnia", "design": {"dopant": "W", "codopant": "Ho", "share": 50}, "added_cations_1e14_per_cm2": {"Ho": 3.63, "W": 3.63}, "method": "Learned potentials made this structure. NEP89 quenched the two films, and PET-MAD relaxed them, and then, with every mass set to 25 u, melted the middle of the stack at 5000 K, held it at 3200 K for 4.5 ps, cooled it to 1400 K in 9 ps and then to 100 K, and relaxed it. r²SCAN in our DFT code at 500 eV (PAW, Γ point, dipole correction) then relaxed it for up to 12 steps, towards 0.12 eV/Å. Atoms tagged 0 stayed where the potentials put them, and those tagged 2 moved as one body. The undoped stacks' and crystalline oxides' values were calculated beforehand in our DFT code, with the same PAW files. A threshold shift is the vacuum step of a blank, which is the same stack with a layer of HfO₂, less this stack's. The learned potential is poor for open 4f shells, so it melted Y in place of Ho, and only the DFT relaxation tells the two apart. There Ho is trivalent, with its 4f electrons held in the core, so their levels are left out of the gap.", "check_against_measurements": "This method missed its check: for six elements, differences between mean shifts were 0.32 V off, where 0.25 was allowed and predicting no change gives 0.44. That supports a large change's direction, and not its size. The other quantities are unchecked. No measured shift was compared for Ho. No measured shift was compared for W.", "limits": "There is no silicon channel, gate metal or fixed charge, and the layer was put at the interface by hand. The potentials have no explicit long-range electrostatics. PET-MAD's energies favour large dipoles more than r²SCAN's do, so it probably exaggerates differences between layers. The slab's free faces can set its gap. The melt's height is fixed by an assumed volume for each oxide, which the added thickness mostly repeats.", "note": "This is one small glass. Its step scatters from glass to glass by 0.6 to 1.2 V, depending on the layer, so only the mean of many is a prediction. A state's shares are as our DFT code divides it among the atoms, and another division would give other shares.", "caution": "Some of these results are doubtful; see the notes after them.", "zero_of_the_shifts": "The blank only adds HfO₂ to HfO₂, which should shift nothing, yet its vacuum step lies 0.26 ± 0.05 V from that of the stack with no layer, for an unknown cause. So the zero of these shifts is unsure by about that much, and those from the blank were mostly more negative than the measured ones. This layer's mean shift is negative from the blank and positive from the stack with no layer, so the calculation doesn't show which way it moves a threshold.", "threshold_shift_of_all_cells_V": {"mean": -0.226, "standard_error": 0.082, "cells": 126, "mean_from_the_stack_with_no_layer": 0.037}, "r2SCAN": {"vacuum_step_hafnia_less_silica_eV": -1.904, "slab_gap_eV": 3.129, "highest_filled_state_shares": {"O": 0.95, "Si": 0.03, "Hf": 0.0, "Ho": 0.01, "W": 0.0}, "lowest_empty_state_shares": {"O": 0.37, "Si": 0.0, "Hf": 0.04, "Ho": 0.02, "W": 0.57}, "threshold_shift_V": 0.319, "largest_force_left_eV_per_angstrom": 0.527, "dopants": {"Ho": {"effective_coordination_number": 4.82, "oxygen_bond_angstrom": 2.208, "share_of_its_oxygens_on_Si": 0.3, "share_of_its_oxygens_on_Hf": 0.25}, "W": {"effective_coordination_number": 4.15, "oxygen_bond_angstrom": 1.805, "share_of_its_oxygens_on_Si": 0.0, "share_of_its_oxygens_on_Hf": 0.44}}, "Si_O_Si_bridges": 45, "oxygens_on_one_Si": 6, "O_O_bonds": 0}, "structure_from_the_learned_potentials": {"cell_angstrom": [10.5, 10.5, 30.0], "elements": "O O Si O O O O Si O O O Si O O O Si O Si Si O O O O O O O Si O Si Si O O O Si O O Si O Si O Si O O O O Si O O Si O Si O O O O Si O O Si O O Si Si O O Si Si O Si Si O O O Hf O Hf O Hf Hf Hf Hf Hf O O O O O Hf O O O O O O O Hf O Hf O Hf O Hf O O Hf O Hf O Hf O O O Hf O O O O Hf O O O O O Hf O Hf Hf O O O Hf O Hf O O O O Hf O Hf O O O O O O O O Ho W O W Ho Ho O O O O O O O Ho O O O O W W O O", "tags": "01110110011110011111010011011001010100000110011000001100011110110000110111122212122222121112121122212221112212111122212212121121121111112222212111111111111111111111111111", "positions_angstrom": [[8.967, 6.445, 8.275], [10.218, 10.138, 13.178], [1.259, 3.42, 11.992], [4.974, 6.783, 9.845], [9.405, 0.626, 8.162], [8.679, 6.239, 12.509], [9.13, 4.81, 10.329], [9.169, 3.607, 6.406], [5.308, 5.463, 5.448], [5.833, 2.186, 13.251], [8.101, 8.787, 12.621], [7.626, 7.415, 11.945], [1.137, 7.998, 11.621], [7.286, 8.563, 8.039], [1.901, 3.538, 7.688], [0.505, 0.454, 12.019], [7.415, 0.075, 9.792], [2.037, 4.336, 9.083], [9.039, 10.434, 9.554], [2.671, 9.444, 9.696], [4.008, 9.13, 7.528], [3.619, 4.696, 9.218], [6.119, 5.39, 7.88], [0.86, 5.498, 8.949], [3.733, 8.188, 11.739], [5.618, 9.589, 19.299], [3.455, 10.267, 8.524], [8.007, 3.611, 12.384], [2.378, 8.913, 11.202], [6.698, 5.622, 6.328], [3.082, 10.198, 5.366], [10.109, 0.438, 10.666], [2.336, 0.606, 7.7], [8.572, 10.177, 13.345], [7.866, 4.524, 5.981], [0.623, 2.008, 12.407], [9.377, 0.523, 6.535], [7.292, 7.122, 5.973], [1.704, 3.716, 6.086], [3.676, 7.601, 5.233], [1.979, 0.696, 6.105], [2.078, 10.389, 12.009], [6.087, 7.104, 12.256], [3.804, 6.419, 7.412], [4.608, 0.813, 9.046], [3.403, 4.908, 13.341], [1.579, 3.488, 10.398], [8.884, 2.026, 6.082], [8.414, 7.812, 8.95], [9.402, 3.874, 7.992], [4.685, 5.792, 8.604], [0.396, 0.261, 5.957], [2.239, 5.896, 13.84], [2.63, 3.526, 12.829], [2.661, 4.949, 5.523], [9.754, 5.168, 8.896], [0.123, 4.007, 5.724], [0.108, 4.545, 12.438], [7.048, 2.27, 12.237], [4.037, 5.548, 11.974], [7.741, 7.383, 10.35], [7.172, 8.71, 6.405], [9.048, 4.737, 11.92], [5.268, 0.003, 11.475], [8.358, 9.813, 6.036], [4.127, 9.036, 5.912], [3.829, 6.07, 5.83], [2.122, 2.226, 5.529], [4.694, 6.913, 11.45], [5.913, 0.73, 10.2], [5.762, 9.239, 5.739], [9.525, 8.891, 9.323], [9.0, 9.85, 19.156], [7.537, 3.429, 19.18], [2.087, 9.949, 19.1], [3.839, 9.446, 23.233], [0.338, 5.565, 24.713], [2.086, 1.61, 24.336], [3.905, 8.405, 19.354], [7.335, 4.202, 23.243], [5.585, 5.806, 20.61], [2.088, 6.862, 24.341], [9.077, 5.612, 22.761], [7.339, 8.01, 24.767], [9.075, 0.362, 22.75], [0.337, 8.008, 24.763], [7.35, 9.788, 21.104], [0.337, 4.199, 23.238], [7.113, 1.813, 20.438], [3.755, 9.721, 21.057], [0.336, 9.73, 21.061], [5.59, 8.332, 22.952], [9.25, 4.565, 19.11], [2.086, 5.611, 22.757], [1.928, 1.904, 18.786], [0.347, 8.467, 19.44], [7.335, 2.757, 24.765], [7.337, 9.448, 23.233], [9.084, 3.086, 22.949], [9.129, 5.93, 20.657], [9.086, 8.332, 22.949], [0.336, 9.447, 23.234], [7.332, 0.315, 24.707], [2.036, 4.438, 19.142], [7.318, 8.417, 19.407], [0.337, 1.776, 20.878], [9.083, 1.611, 24.335], [5.585, 3.085, 22.951], [2.078, 0.667, 20.716], [5.588, 5.614, 22.759], [3.738, 1.835, 20.853], [6.803, 3.164, 17.066], [0.32, 3.254, 19.487], [6.875, 0.655, 17.508], [3.838, 0.312, 24.706], [2.089, 3.082, 22.946], [0.337, 2.755, 24.758], [8.962, 0.692, 20.619], [5.584, 0.362, 22.747], [3.838, 8.007, 24.763], [7.434, 4.48, 20.998], [2.087, 8.332, 22.949], [6.642, 6.751, 15.074], [5.589, 6.861, 24.346], [4.217, 3.272, 17.218], [3.75, 3.251, 19.28], [5.585, 1.608, 24.336], [0.081, 1.467, 16.916], [2.062, 7.357, 19.111], [0.329, 0.315, 24.706], [5.484, 0.567, 20.617], [9.132, 2.082, 19.041], [2.117, 5.899, 20.634], [0.34, 4.464, 21.113], [3.816, 4.491, 21.046], [0.379, 7.0, 20.948], [7.334, 5.565, 24.723], [9.086, 6.862, 24.345], [3.834, 2.754, 24.765], [3.837, 4.199, 23.24], [2.084, 0.36, 22.753], [4.389, 9.116, 14.478], [3.837, 5.564, 24.715], [7.633, 5.586, 17.218], [8.244, 10.161, 14.895], [4.79, 1.443, 18.751], [7.33, 6.999, 20.863], [5.578, 7.134, 19.002], [4.426, 0.611, 13.328], [5.553, 1.787, 17.049], [1.733, 8.26, 15.144], [3.419, 8.266, 15.7], [5.399, 4.975, 16.181], [0.585, 7.095, 13.534], [2.476, 0.47, 16.048], [7.684, 8.462, 17.234], [4.523, 4.495, 14.392], [5.586, 4.279, 19.214], [0.395, 9.429, 17.381], [9.177, 7.334, 19.135], [8.041, 0.985, 12.549], [8.824, 10.484, 16.89], [3.965, 6.628, 16.072], [9.517, 6.947, 15.296], [5.01, 1.14, 15.527], [6.458, 2.211, 10.69], [7.97, 6.974, 16.186], [1.456, 0.46, 17.429], [3.871, 6.984, 20.861], [3.699, 8.968, 17.337]]}, "structure_after_r2SCAN": {"cell_angstrom": [10.5, 10.5, 30.0], "elements": "O O Si O O O O Si O O O Si O O O Si O Si Si O O O O O O O Si O Si Si O O O Si O O Si O Si O Si O O O O Si O O Si O Si O O O O Si O O Si O O Si Si O O Si Si O Si Si O O O Hf O Hf O Hf Hf Hf Hf Hf O O O O O Hf O O O O O O O Hf O Hf O Hf O Hf O O Hf O Hf O Hf O O O Hf O O O O Hf O O O O O Hf O Hf Hf O O O Hf O Hf O O O O Hf O Hf O O O O O O O O Ho W O W Ho Ho O O O O O O O Ho O O O O W W O O", "tags": "01110110011110011111010011011001010100000110011000001100011110110000110111122212122222121112121122212221112212111122212212121121121111112222212111111111111111111111111111", "positions_angstrom": [[8.967, 6.445, 8.275], [10.07, 10.222, 13.115], [1.23, 3.511, 12.01], [4.897, 6.841, 9.811], [9.405, 0.626, 8.162], [8.642, 6.315, 12.485], [9.121, 4.831, 10.324], [9.169, 3.607, 6.406], [5.308, 5.463, 5.448], [5.794, 2.547, 13.24], [7.992, 8.852, 12.452], [7.535, 7.421, 11.875], [1.104, 8.12, 11.626], [7.286, 8.563, 8.039], [1.901, 3.538, 7.688], [0.399, 0.561, 11.991], [7.323, 0.126, 9.822], [2.046, 4.343, 9.08], [8.946, 10.489, 9.557], [2.648, 9.475, 9.685], [4.008, 9.13, 7.528], [3.635, 4.678, 9.213], [6.119, 5.39, 7.88], [0.86, 5.498, 8.949], [3.731, 8.343, 11.733], [5.017, 10.641, 19.01], [3.455, 10.267, 8.524], [8.045, 3.678, 12.395], [2.35, 9.035, 11.212], [6.698, 5.622, 6.328], [3.082, 10.198, 5.366], [9.967, 0.599, 10.669], [2.336, 0.606, 7.7], [8.429, 10.193, 13.255], [7.866, 4.524, 5.981], [0.607, 2.096, 12.451], [9.377, 0.523, 6.535], [7.292, 7.122, 5.973], [1.704, 3.716, 6.086], [3.676, 7.601, 5.233], [1.979, 0.696, 6.105], [1.964, 10.525, 11.927], [6.007, 7.072, 12.187], [3.804, 6.419, 7.412], [4.608, 0.813, 9.046], [3.233, 5.184, 13.344], [1.61, 3.513, 10.429], [8.884, 2.026, 6.082], [8.414, 7.812, 8.95], [9.402, 3.874, 7.992], [4.685, 5.792, 8.604], [0.396, 0.261, 5.957], [1.996, 6.067, 13.852], [2.608, 3.665, 12.881], [2.661, 4.949, 5.523], [9.754, 5.168, 8.896], [0.123, 4.007, 5.724], [0.096, 4.63, 12.419], [7.004, 2.417, 12.23], [3.769, 5.73, 11.899], [7.675, 7.323, 10.294], [7.172, 8.71, 6.405], [9.048, 4.815, 11.911], [5.088, 0.353, 11.54], [8.358, 9.813, 6.036], [4.127, 9.036, 5.912], [3.829, 6.07, 5.83], [2.122, 2.226, 5.529], [4.589, 7.012, 11.402], [5.847, 0.852, 10.227], [5.762, 9.239, 5.739], [9.448, 8.935, 9.423], [8.341, 10.925, 18.825], [6.962, 4.476, 18.886], [1.45, 10.97, 18.826], [3.229, 10.514, 22.953], [-0.272, 6.633, 24.433], [1.476, 2.678, 24.057], [3.3, 9.432, 19.126], [6.725, 5.27, 22.963], [4.986, 6.844, 20.347], [1.478, 7.93, 24.061], [8.467, 6.68, 22.482], [6.729, 9.078, 24.488], [8.465, 1.43, 22.47], [-0.273, 9.076, 24.484], [6.748, 10.846, 20.829], [-0.273, 5.267, 22.959], [6.484, 2.843, 20.097], [3.142, 10.784, 20.782], [-0.311, 10.796, 20.773], [4.98, 9.4, 22.673], [8.67, 5.614, 18.856], [1.476, 6.679, 22.478], [1.24, 2.905, 18.413], [-0.242, 9.481, 19.196], [6.725, 3.825, 24.486], [6.727, 10.516, 22.954], [8.474, 4.154, 22.67], [8.531, 6.972, 20.398], [8.476, 9.4, 22.67], [-0.274, 10.515, 22.955], [6.722, 1.383, 24.428], [1.451, 5.455, 18.874], [6.698, 9.426, 19.126], [-0.25, 2.838, 20.616], [8.473, 2.68, 24.056], [4.975, 4.154, 22.672], [1.465, 1.719, 20.422], [4.978, 6.682, 22.48], [3.131, 2.882, 20.496], [6.26, 4.116, 16.889], [-0.278, 4.298, 19.216], [6.188, 1.567, 16.857], [3.228, 1.38, 24.426], [1.479, 4.151, 22.667], [-0.273, 3.823, 24.479], [8.359, 1.726, 20.323], [4.974, 1.431, 22.468], [3.228, 9.075, 24.484], [6.83, 5.518, 20.735], [1.477, 9.4, 22.669], [6.311, 7.63, 14.742], [4.979, 7.929, 24.066], [3.676, 4.394, 16.956], [3.172, 4.315, 18.942], [4.975, 2.676, 24.056], [-0.656, 2.312, 16.507], [1.469, 8.373, 18.87], [-0.281, 1.383, 24.426], [4.878, 1.609, 20.322], [8.55, 3.13, 18.784], [1.521, 6.926, 20.367], [-0.248, 5.517, 20.844], [3.227, 5.534, 20.76], [-0.208, 8.041, 20.708], [6.724, 6.633, 24.444], [8.476, 7.931, 24.066], [3.224, 3.823, 24.486], [3.227, 5.267, 22.96], [1.474, 1.428, 22.474], [3.985, 10.079, 14.319], [3.227, 6.633, 24.435], [7.155, 6.664, 16.979], [8.079, 10.022, 14.818], [4.168, 2.431, 18.383], [6.721, 8.034, 20.604], [4.958, 8.17, 18.757], [4.054, 1.419, 13.1], [4.886, 2.802, 16.703], [1.403, 8.827, 14.833], [3.022, 9.138, 15.471], [5.132, 5.957, 16.047], [0.403, 7.363, 13.5], [1.778, 1.289, 15.77], [7.098, 9.374, 17.048], [4.45, 5.018, 14.337], [5.006, 5.344, 18.929], [-0.24, 10.331, 17.144], [8.586, 8.387, 18.926], [7.884, 1.076, 12.638], [8.17, 11.296, 16.597], [3.724, 7.562, 15.786], [9.176, 7.572, 15.127], [4.108, 2.225, 15.261], [6.478, 2.33, 10.665], [7.604, 7.982, 15.855], [0.751, 1.413, 17.13], [3.267, 8.03, 20.629], [3.085, 9.861, 17.108]]}, "notes_on_the_results": {"known_limit": "Where our DFT code holds a lanthanide's 4f shell in the core, it uses pslibrary's PAW files with an added f projector. That projector was set by agreement with VASP, so a repeat in VASP isn't wholly independent. "}, "run_times": ["melt and quench of 2 cells with the learned potential PET-MAD, 64 runs (170 atoms): 2,266 to 6,085 s each on 4 vCPUs (AMD EPYC, Intel Xeon).", "r²SCAN relaxation in our DFT code, 127 runs (170 atoms): 151 to 2,371 s each on 16 vCPUs (AMD EPYC, Intel Xeon).", "HSE06 single point in our DFT code, 4 runs (170 atoms): 523 to 592 s each on 16 vCPUs (AMD EPYC)."]}